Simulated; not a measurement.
{"formula": "K4SnO4", "space_group": "P-1", "property": "point defect", "of": {"defect": "K vacancy", "site": ["K", "2i", 0.2573, 0.9129, 0.3314]}, "method": {"name": "HSE06 supercell at one k-point, with the atoms held where r²SCAN left them after a search in PBEsol, and corrected for its size", "program": "VASP 6.6.1, with our DFT code for the band gap and the permittivities, and pydefect 0.10.1 for the correction", "known_error": "This sort of defect wasn't checked systematically, but donors' levels deeper than 0.1 eV were 0.3 eV from measured ones on average, and anion vacancies' 0.5 eV; it binds localised holes less deeply than our study in r²SCAN, by up to 2 eV in the widest gaps."}, "notes": ["The remaining notes are on the crystal's structure and ground state.", "The gap in r²SCAN is typically 20 to 30% too narrow, by our tests."], "caution": "Some of these results are doubtful; see the notes after them.", "structure": {"cell": {"a": 6.502, "b": 6.516, "c": 9.736, "alpha": 71.77, "beta": 79.76, "gamma": 67.15}, "sites": [["K", "2i", 0.2224, 0.4604, 0.1157], ["K", "2i", 0.2417, 0.2622, 0.5258], ["K", "2i", 0.2573, 0.9129, 0.3314], ["K", "2i", 0.2746, 0.0112, 0.9409], ["Sn", "2i", 0.2785, 0.6549, 0.7467], ["O", "2i", 0.0327, 0.7964, 0.8787], ["O", "2i", 0.1324, 0.66, 0.585], ["O", "2i", 0.4641, 0.3419, 0.8544], ["O", "2i", 0.4679, 0.8468, 0.6921]], "relaxed_in": "r²SCAN", "starting_structure": "a measured one from the Crystallography Open Database"}, "values": {"host_band_gap_eV": 4.01, "stable_charges": [0, -1], "further_charges_may_be_stable": true, "transition_levels": [{"charges": "0/-1", "above_valence_band_eV": 0.77, "below_conduction_band_eV": 3.24}]}, "ground_state": {"method": "r²SCAN", "program": "our DFT code", "energy_above_hull_meV_per_atom": 0, "magnetic_order": "none"}, "notes_on_the_results": {"notes": ["Charges from +1 to −1 were calculated, in a supercell of 54 atoms whose images lie 10.7 Å apart. There, at one mean-value k-point, away from Γ, VASP relaxed eleven defect structures with PBEsol, and then, with r²SCAN, the best at each charge that the defect held. A relaxation stops, often at its first step in the second functional, once it is predicted to gain under 4 meV more in the first or 8 meV in the second, and that gain is counted. One that runs out of steps may have up to 50 meV left. The size correction (after Kumagai and Oba) uses a static permittivity of 6.7 to 8.1 by axis. Of three sites it is on the one that is lowest at a charge of −1, by 0.06 and 0.11 eV in PBEsol. Its other charges were started only there, and on another site its levels may differ. Of the four sites that K has, only three were calculated.", "VASP then ran HSE06 on two of the defect's structures and on the perfect cell, with the atoms held. Those are the states that were stable in r²SCAN or might become so, and the hybrid hasn't tested any other charge. The valence-band top is the perfect cell's highest level, moved by r²SCAN's step from its k-point to the true top, and the gap of 4.0 eV is HSE06's by our DFT code. These values leave out spin–orbit coupling, which hardly changes the ground state's gap.", "As the Fermi level rises through the gap, the defect's charge goes from 0 to −1. (0/−1) lies 0.77 eV above the valence-band top and 3.24 eV below the conduction-band bottom. No positive state was found to be stable in the gap (but no starting structure put a second hole into the first one's distortion).", "Counting from the valence-band top, the study from r²SCAN's energies, in the same gap, has (0/−1) at 1.50 eV. That study's energy at a charge of 0 isn't plain r²SCAN's, whose self-interaction tends to spread a carrier. The trapped hole's energy is taken from its orbital, as calculated in the same structure without that carrier.", "At a charge of −1, its 5 nearest O (at first 2.69 to 3.17 Å away) move by 0.1 to 0.4 Å outwards. At a charge of 0, with one unpaired electron and 91% of the atoms' spin on two O, its 5 nearest O (at first 2.69 to 3.17 Å away) move by 0.1 to 0.5 Å outwards.", "With self-interaction taken out, the study in r²SCAN traps a hole 1.50 eV from the valence-band top, at a charge of 0. Methods can differ by half an eV or more on such a carrier, even on one structure.", "HSE06 often makes so wide a gap too narrow, by a few tenths of an eV or, in the widest, by over 2 eV, so levels may lie further from one edge or both than is given, and one just inside the true gap may be missed."]}, "run_times": {"this_property": ["Our DFT code, r²SCAN single point (18 atoms, 32 k-points): 11 s on 4 vCPUs (AMD EPYC 9R14).", "Our DFT code, HSE06 single point with band energies (18 atoms, 32 k-points, bands at 1 k-point): 6.8 min on 16 vCPUs (AMD EPYC).", "Our DFT code, r²SCAN single point with band energies (18 atoms, 60 k-points, bands at 4 k-points): 9 s on 16 vCPUs (AMD EPYC).", "Our DFT code, r²SCAN DFPT Γ-point phonons, permittivity and Born charges with their ground state (18 atoms, 32 k-points, further k-points of its own for the field's response): 52 s on 16 vCPUs (AMD EPYC).", "pydefect, finite-size charge corrections, 19 runs: 2 to 3 s each on 4 vCPUs, summing to 40 s.", "Its runs, timed or not, include those on the perfect crystal, and the semilocal search for the defect's structures."]}}